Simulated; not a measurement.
{"formula": "Cs2SeCl6", "space_group": "Fm-3m", "property": "spin–orbit splittings at the band edges", "method": {"name": "r²SCAN with spin–orbit coupling", "program": "dft", "known_error": "In our tests on 11 semiconductors with no atom heavier than tellurium, r²SCAN's split-off energies were typically 5% under the measured ones (in Carrier and Wei, arXiv:cond-mat/0403409), while its gaps are usually too narrow, and its spin splittings have had only one test against measurement (Sakano et al., arXiv:1205.3005)."}, "notes": ["The bands, and so the gap, were made self-consistent with spin–orbit coupling, with no atom moved.", "The crystal has an inversion, which with time reversal keeps every level twofold, so no band's spins are split.", "The remaining notes are on the crystal's structure and ground state.", "The gap of a halide in r²SCAN+rVV10 is typically 25 to 35% too narrow, by our tests."], "values": {"r²SCAN_gap_without_the_coupling_eV": 2.72, "r²SCAN_gap_with_the_coupling_eV": 2.7, "valence_top_at": "W", "conduction_bottom_at": "L", "valence_spin_splitting_meV": 0, "valence_spin_splitting_coefficient_α_eV_Å": 0, "conduction_spin_splitting_meV": 0, "conduction_spin_splitting_coefficient_α_eV_Å": 0}, "structure": {"cell": {"a": 10.204}, "sites": [["Cs", "8c", 0.25, 0.25, 0.25], ["Se", "4a", 0, 0, 0], ["Cl", "24e", 0.2373, 0, 0]], "relaxed_in": "r²SCAN+rVV10", "starting_structure": "a measured one from the Crystallography Open Database"}, "ground_state": {"method": "r²SCAN+rVV10", "program": "dft", "energy_above_hull_meV_per_atom": 0, "magnetic_order": "none"}, "notes_on_the_results": {"notes": ["Without the coupling, neither edge is a threefold level that lies clear of the other bands, so no split-off energy is given."]}, "run_times": {"this_property": ["r²SCAN single point, 2 runs (9 atoms): 6 s (4×4×4 k-mesh) and 7 s (5×5×5 k-mesh) on 4 vCPUs (AMD EPYC).", "r²SCAN single point with band energies, 2 runs (9 atoms, 4×4×4 k-mesh): 8 s (bands at 13 k-points) and 9 s (bands at 22 k-points) on 4 vCPUs (AMD EPYC).", "r²SCAN+SOC single point with band energies (9 atoms, 4×4×4 k-mesh, with a search for the band edges over many further k-points): 6 s on 16 vCPUs (AMD EPYC).", "Together these used 3.6 vCPU-minutes."]}}